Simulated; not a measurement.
{"formula": "Er2Pd2In", "space_group": "P4/mbm", "property": "surface energy and work function", "of": {"face": "(1 1 0)", "termination": "half a plane of In, with Er at 0.83 Å beneath it as cut"}, "method": {"name": "r²SCAN on a slab", "program": "our DFT code", "known_error": "In our r²SCAN tests, work functions were 0.2 eV too low on average and up to 0.7 (37 faces of 16 crystals), and five elements' mean surface energies within 21% of measurement; compounds' are untested."}, "notes": ["The surface stress is rough: in our test on one face of a metal, it went from 0.8 to 1.9 N/m with the mesh and the thickness.", "The cut leaves half of one plane on each side, and a face that ends in a whole plane can have very different values.", "The cut breaks 20.5 Er–In (3.36 Å), 10.2 Er–Pd (2.81 Å) and 10.2 Pd–In (3.02 Å) bonds per nm², for the two new faces together.", "The slab is bare and stoichiometric. A learned potential (PET-OMat) chose its cut and starting positions, from which r²SCAN relaxed it. A reconstruction may have been missed, and no other thickness was tried.", "The remaining notes are on the crystal's structure and ground state.", "Er is calculated as trivalent, with its 4f electrons held in the core, so their moment and levels are left out. Its PAW file is pslibrary's, regenerated with an added f projector that was set by agreement with VASP."], "caution": "The crystal's structure or ground state is in some doubt; see the notes after the results.", "values": {"surface_energy_J_per_m2": 1.41, "work_function_eV": 3.91, "tensile_surface_stress_averaged_over_directions_N_per_m": 1.1, "outer_atoms_move_out_from_slab_middle_A": {"In": -0.14}}, "structure": {"cell": {"a": 7.67, "c": 3.606}, "sites": [["Er", "4g", 0.1731, 0.6731, 0], ["Pd", "4h", 0.372, 0.872, 0.5], ["In", "2b", 0, 0, 0.5]], "relaxed_in": "r²SCAN", "starting_structure": "a calculated one from the Materials Project", "slab": {"atoms": 30, "thickness_A": 16.3, "surface_cell": {"a": 3.61, "b": 10.85, "gamma": 90.0}}}, "ground_state": {"method": "r²SCAN", "program": "our DFT code", "energy_above_hull_meV_per_atom": 0, "magnetic_order_without_4f_moments": "none"}, "notes_on_the_results": {"notes": ["Another cut of this face gives 1.37 J/m², as the mean of its two sides.", "The remaining notes are on the crystal's structure and ground state.", "Learned potentials relaxed some other structures of this formula and put them higher, and DFT didn't calculate them, so one may still be lower."]}, "run_times": {"this_property": ["The learned potential PET-OMat, first guess at the structure, which DFT may not use (10 atoms): 7 s on 4 vCPUs (AMD EPYC).", "The learned potential PET-OMat, screening and relaxations of candidate slabs, 3 runs (at most 112 atoms): from 26 s (1 face) to 3.3 min (10 faces) on 16 vCPUs (AMD EPYC), summing to 4.3 min.", "Our DFT code, r²SCAN relaxation in a fixed cell, 5 runs (cell with vacuum): from 61 s (20 atoms, 50 k-points, 5 steps) to 3.3 min (30 atoms, 40 k-points, 5 steps) on 16 vCPUs (Intel Xeon), summing to 9.5 min.", "Our DFT code, r²SCAN single point, 9 runs: from 16 s (20 atoms, 540 k-points) to 2.3 min (30 atoms, 75 k-points, cell with vacuum) on 16 vCPUs, summing to 11 min.", "Together these used 6.6 vCPU-hours.", "These runs were for 5 cuts of its faces together."]}}